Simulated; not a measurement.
{"formula": "CaAlSi", "space_group": "P6_3/mmc", "property": "Bader charges", "method": {"name": "r²SCAN, with Bader's analysis of the density", "program": "our DFT code", "known_error": "In our tests on over 100 crystals, our DFT code's and VASP's mean charges of an element differed by 0.01 e in the median, and by about 0.3 e at most, in perchlorates, where our DFT code's match a calculation with all the electrons."}, "notes": ["Sites are numbered by element in the order of the structure's list, and are given only where an element's atoms differ by 0.05 e or more.", "A Bader charge is not an oxidation state: in a salt it's usually smaller, and in an alloy it also counts how the atoms share the space.", "Our own script averages the atoms' charges, and gives any maximum of the density on a bond between two like atoms of a non-metal or metalloid to those atoms.", "Electrons between the atoms, as in an electride, count as an atom's unless the density has a maximum there.", "The remaining notes are on the crystal's structure and ground state.", "A crystal with this formula and space group has been made, but this one began from another, predicted structure, and needn't have the same arrangement of atoms."], "structure": {"cell": {"a": 4.196, "c": 17.382}, "sites": [["Ca", "2a", 0, 0, 0], ["Ca", "2b", 0, 0, 0.25], ["Al", "4f", "1/3", "2/3", 0.1403], ["Si", "4f", "1/3", "2/3", 0.6161]], "relaxed_in": "r²SCAN", "starting_structure": "a calculated one from the Alexandria database"}, "values": {"mean_charges_e": {"Ca": 1.35, "Al": 1.15, "Si": -2.5}, "charges_of_unlike_sites_e": {"Ca1": 1.39, "Ca2": 1.32}, "mean_basin_volumes_Å3": {"Ca": 14.5, "Al": 13.7, "Si": 38.0}}, "ground_state": {"method": "r²SCAN", "program": "our DFT code", "energy_above_hull_meV_per_atom": 0, "magnetic_order": "none"}, "run_times": {"this_property": ["Our DFT code, r²SCAN single point with Bader charges (12 atoms, 432 k-points): 21 s on 4 vCPUs (Intel Xeon)."]}}